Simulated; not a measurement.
{"formula": "CrTi3Se8", "space_group": "R-3m", "property": "electric field gradients and quadrupole couplings", "method": {"name": "r²SCAN+rVV10", "program": "dft", "known_error": "In our tests on 74 crystals, none a known magnet or with a U, 83 quadrupole couplings lay typically 10% from the measured ones, but small ones can be far off, and in four salts with nearly degenerate d orbitals Fe's Mössbauer splittings were mostly 1.6 to 3 times too large."}, "notes": ["The gradients are for atoms at rest. Vzz is the tensor's principal value of largest size. A coupling is the size of eQVzz/h, for the isotope's tabulated quadrupole moment Q (Stone, IAEA, INDC(NDS)-0833, 2021). A site's number counts its element's sites in the structure's order.", "The remaining notes are on the crystal's structure and ground state.", "Without a U, r²SCAN+rVV10 can turn an insulating sulfide or selenide with moments into a metal, as r²SCAN did GaV₄S₈ in our tests, though most such metals had no gap in HSE06 either.", "r²SCAN+rVV10 can give a metal moments that are too large, or that the real one lacks, and can choose the wrong order."], "caution": "Some of these results are doubtful; see the notes after them.", "values": {"sites": {"Cr": {"Vzz_1e21_V_per_m2": -2.86, "asymmetry": 0.03, "isotope": "53Cr", "quadrupole_coupling_size_MHz": 10.4, "highest_NQR_line_MHz": 5.19}, "Ti": {"Vzz_1e21_V_per_m2": -2.34, "asymmetry": 0.05, "Vzz_axis": "along c", "isotope": "49Ti", "quadrupole_coupling_size_MHz": 14.0, "highest_NQR_line_MHz": 3.0}, "Se1": {"Vzz_1e21_V_per_m2": -6.36, "asymmetry": 0.07}, "Se2": {"Vzz_1e21_V_per_m2": -7.35, "asymmetry": 0.76}}}, "structure": {"cell": {"a": 7.008, "c": 18.793}, "sites": [["Cr", "3a", 0, 0, 0], ["Ti", "9e", 0.5, 0, 0], ["Se", "6c", 0, 0, 0.2512], ["Se", "18h", 0.1653, 0.8347, 0.0812]], "relaxed_in": "r²SCAN+rVV10", "starting_structure": "a calculated one from the Alexandria database"}, "ground_state": {"method": "r²SCAN+rVV10", "program": "dft", "energy_above_hull_meV_per_atom": 20, "magnetic_order": "antiferromagnetic"}, "notes_on_the_results": {"notes": ["Among the atoms of Ti, Vzz lies along 3 different directions.", "At Cr, Se1 and Se2, a coarser mesh of k-points may change the gradient by up to a quarter, or by 0.04 × 10²¹ V/m² where it is small.", "The gradients are those of the magnetic state, whose order, uneven filling of the orbitals or slight distortion can give a site a gradient or an asymmetry that the structure's symmetry forbids. Where it makes a site's atoms differ, the largest is given. Vzz runs from −7.35 to −7.10 at Se2. An NQR line leaves out the hyperfine field of that order, which would split it.", "The remaining notes are on the crystal's structure and ground state.", "The crystal's relaxation began in space group C2/m with 12 atoms in the primitive cell, and ended within 0.03 Å of the higher symmetry of space group R-3m."]}, "run_times": {"this_property": ["r²SCAN+rVV10 single point with electric field gradients, 2 runs (24 atoms, spin-polarised): 2.0 min (168 k-points) and 9.3 min (350 k-points) on 16 vCPUs (AMD EPYC)."]}}